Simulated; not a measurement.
{"formula": "SmCoSi2", "space_group": "Cmcm", "property": "Bader charges", "method": {"name": "r²SCAN, with Bader's analysis of the density", "program": "our DFT code", "known_error": "In our tests on ten compounds of lanthanides with 4f in the core, our DFT code's charge on the lanthanide was 0.03 to 0.08 e higher than VASP's, and no other element's differed by more."}, "notes": ["Sites are numbered by element in the order of the structure's list, and are given only where an element's atoms differ by 0.05 e or more.", "A Bader charge is not an oxidation state: in a salt it's usually smaller, and in an alloy it also counts how the atoms share the space.", "Our own script averages the atoms' charges, and gives any maximum of the density on a bond between two like atoms of a non-metal or metalloid to those atoms.", "Electrons between the atoms, as in an electride, count as an atom's unless the density has a maximum there.", "The remaining notes are on the crystal's structure and ground state.", "A real form can lie above another if it is made at high pressure or temperature. DFT can also misrank two forms, as r²SCAN puts rutile above anatase, and hcp Co above bcc.", "Sm is calculated as trivalent, with its 4f electrons held in the core, so their moment and levels are left out. Its PAW file is pslibrary's, regenerated with an added f projector that was set by agreement with VASP.", "r²SCAN puts the magnetic metals Cr, Fe and Co too low in energy beside many of their compounds, so one that has been made can seem unstable, most of all where that element is among its competing phases."], "structure": {"cell": {"a": 4.096, "b": 16.216, "c": 4.013}, "sites": [["Sm", "4c", 0, 0.1077, 0.25], ["Co", "4c", 0, 0.319, 0.25], ["Si", "4c", 0, 0.4565, 0.25], ["Si", "4c", 0, 0.75, 0.25]], "relaxed_in": "r²SCAN", "starting_structure": "a calculated one from the Materials Project"}, "values": {"mean_charges_e": {"Sm": 1.53, "Co": -0.89, "Si": -0.32}, "charges_of_unlike_sites_e": {"Si1": -0.68, "Si2": 0.04}, "mean_basin_volumes_Å3": {"Sm": 17.4, "Co": 14.6, "Si": 17.3}}, "ground_state": {"method": "r²SCAN", "program": "our DFT code", "energy_above_hull_meV_per_atom": 15, "magnetic_order_without_4f_moments": "none"}, "notes_on_the_results": {"notes": ["The remaining notes are on the crystal's structure and ground state.", "The crystal lies 15 meV per atom above another structure of this formula, one from our own calculations in space group Pmmn."]}, "run_times": {"this_property": ["Our DFT code, r²SCAN single point with Bader charges (8 atoms, 630 k-points): 39 s on 4 vCPUs (AMD EPYC)."]}}